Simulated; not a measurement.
{"formula": "C9H14N4O4", "space_group": "P2_1", "property": "electric field gradients and quadrupole couplings", "method": {"name": "r²SCAN+rVV10", "program": "dft", "known_error": "In our tests on 74 crystals, 83 quadrupole couplings of various elements lay typically 10% from the measured ones, and within 25% four times in five, though small ones can be far off."}, "notes": ["The gradients are for atoms at rest. Vzz is the tensor's principal value of largest size. A coupling is the size of eQVzz/h, for the isotope's tabulated quadrupole moment Q (Stone, IAEA, INDC(NDS)-0833, 2021). A site's number counts its element's sites in the structure's order.", "Our tests had no ²H, and no ¹⁴N in a molecule. Where water or a CH₃, NH₃ or NH₄ group turns, a measured coupling is an average, and can be far smaller.", "The remaining notes are on the crystal's structure and ground state.", "In a crystal of molecules, the gap in r²SCAN+rVV10 was typically 35 to 45% narrower than by G₀W₀ in our tests."], "caution": "Some of these results are doubtful; see the notes after them.", "values": {"sites": {"C1": {"Vzz_1e21_V_per_m2": 1.0, "asymmetry": 0.8}, "C2": {"Vzz_1e21_V_per_m2": 2.51, "asymmetry": 0.46}, "C3": {"Vzz_1e21_V_per_m2": 3.37, "asymmetry": 0.28}, "C4": {"Vzz_1e21_V_per_m2": 2.1, "asymmetry": 0.87}, "C5": {"Vzz_1e21_V_per_m2": 4.15, "asymmetry": 0.1}, "C6": {"Vzz_1e21_V_per_m2": 3.32, "asymmetry": 0.51}, "C7": {"Vzz_1e21_V_per_m2": -4.06, "asymmetry": 0.7}, "C8": {"Vzz_1e21_V_per_m2": 3.58, "asymmetry": 0.22}, "C9": {"Vzz_1e21_V_per_m2": 0.95, "asymmetry": 0.84}, "H1": {"Vzz_1e21_V_per_m2": 2.75, "asymmetry": 0.03, "isotope": "2H", "quadrupole_coupling_size_MHz": 0.19, "highest_NQR_line_MHz": 0.144}, "H2": {"Vzz_1e21_V_per_m2": 2.81, "asymmetry": 0.04, "isotope": "2H", "quadrupole_coupling_size_MHz": 0.195, "highest_NQR_line_MHz": 0.148}, "H3": {"Vzz_1e21_V_per_m2": 3.31, "asymmetry": 0.19, "isotope": "2H", "quadrupole_coupling_size_MHz": 0.229, "highest_NQR_line_MHz": 0.183}, "H4": {"Vzz_1e21_V_per_m2": 2.72, "asymmetry": 0.04, "isotope": "2H", "quadrupole_coupling_size_MHz": 0.188, "highest_NQR_line_MHz": 0.143}, "H5": {"Vzz_1e21_V_per_m2": 3.21, "asymmetry": 0.18, "isotope": "2H", "quadrupole_coupling_size_MHz": 0.222, "highest_NQR_line_MHz": 0.176}, "H6": {"Vzz_1e21_V_per_m2": 3.02, "asymmetry": 0.18, "isotope": "2H", "quadrupole_coupling_size_MHz": 0.209, "highest_NQR_line_MHz": 0.166}, "H7": {"Vzz_1e21_V_per_m2": 2.63, "asymmetry": 0.06, "isotope": "2H", "quadrupole_coupling_size_MHz": 0.182, "highest_NQR_line_MHz": 0.139}, "H8": {"Vzz_1e21_V_per_m2": 2.76, "asymmetry": 0.0, "isotope": "2H", "quadrupole_coupling_size_MHz": 0.191, "highest_NQR_line_MHz": 0.143}, "H9": {"Vzz_1e21_V_per_m2": 2.63, "asymmetry": 0.07, "isotope": "2H", "quadrupole_coupling_size_MHz": 0.182, "highest_NQR_line_MHz": 0.139}, "H10": {"Vzz_1e21_V_per_m2": 2.63, "asymmetry": 0.08, "isotope": "2H", "quadrupole_coupling_size_MHz": 0.182, "highest_NQR_line_MHz": 0.14}, "H11": {"Vzz_1e21_V_per_m2": 2.95, "asymmetry": 0.18, "isotope": "2H", "quadrupole_coupling_size_MHz": 0.204, "highest_NQR_line_MHz": 0.162}, "H12": {"Vzz_1e21_V_per_m2": 2.71, "asymmetry": 0.07, "isotope": "2H", "quadrupole_coupling_size_MHz": 0.188, "highest_NQR_line_MHz": 0.144}, "H13": {"Vzz_1e21_V_per_m2": 2.68, "asymmetry": 0.05, "isotope": "2H", "quadrupole_coupling_size_MHz": 0.185, "highest_NQR_line_MHz": 0.141}, "H14": {"Vzz_1e21_V_per_m2": 2.79, "asymmetry": 0.02, "isotope": "2H", "quadrupole_coupling_size_MHz": 0.193, "highest_NQR_line_MHz": 0.146}, "O1": {"Vzz_1e21_V_per_m2": -15.9, "asymmetry": 0.96, "isotope": "17O", "quadrupole_coupling_size_MHz": 9.82, "highest_NQR_line_MHz": 2.61}, "O2": {"Vzz_1e21_V_per_m2": -14.2, "asymmetry": 0.36, "isotope": "17O", "quadrupole_coupling_size_MHz": 8.77, "highest_NQR_line_MHz": 2.57}, "O3": {"Vzz_1e21_V_per_m2": 15.4, "asymmetry": 0.95, "isotope": "17O", "quadrupole_coupling_size_MHz": 9.52, "highest_NQR_line_MHz": 2.54}, "O4": {"Vzz_1e21_V_per_m2": 18.4, "asymmetry": 0.92, "isotope": "17O", "quadrupole_coupling_size_MHz": 11.4, "highest_NQR_line_MHz": 3.05}, "N1": {"Vzz_1e21_V_per_m2": -6.27, "asymmetry": 0.73, "Vzz_axis": "at 65° to its shortest bond (to C)", "isotope": "14N", "quadrupole_coupling_size_MHz": 3.1, "highest_NQR_line_MHz": 2.89}, "N2": {"Vzz_1e21_V_per_m2": -7.4, "asymmetry": 0.47, "Vzz_axis": "along b", "isotope": "14N", "quadrupole_coupling_size_MHz": 3.66, "highest_NQR_line_MHz": 3.17}, "N3": {"Vzz_1e21_V_per_m2": -11.4, "asymmetry": 0.24, "Vzz_axis": "at 43° to its shortest bond (to C)", "isotope": "14N", "quadrupole_coupling_size_MHz": 5.66, "highest_NQR_line_MHz": 4.59}, "N4": {"Vzz_1e21_V_per_m2": -8.78, "asymmetry": 0.45, "Vzz_axis": "along b", "isotope": "14N", "quadrupole_coupling_size_MHz": 4.34, "highest_NQR_line_MHz": 3.75}}}, "structure": {"cell": {"a": 8.467, "b": 7.519, "c": 8.936, "beta": 118.41}, "sites": [["C", "2a", 0.0397, -0.0028, 0.2725], ["C", "2a", 0.0705, 0.0028, 0.1223], ["C", "2a", 0.0828, 0.5104, 0.0503], ["C", "2a", 0.1248, 0.0059, 0.8489], ["C", "2a", 0.3663, 0.3547, 0.6799], ["C", "2a", 0.3724, 0.5516, 0.6379], ["C", "2a", 0.4572, 0, 0.0607], ["C", "2a", 0.4409, 0.2324, 0.5946], ["C", "2a", 0.4392, 0.6428, 0.8095], ["H", "2a", 0.0128, 0.6246, 0.7109], ["H", "2a", 0.0627, 0.3979, 0.7479], ["H", "2a", 0.0434, 0.0115, 0.6001], ["H", "2a", 0.1639, 0.9651, 0.387], ["H", "2a", 0.1817, 0.5875, 0.4035], ["H", "2a", 0.2761, 0.0067, 0.7179], ["H", "2a", 0.2274, 0.3174, 0.6428], ["H", "2a", 0.3237, 0.6784, 0.8263], ["H", "2a", 0.353, 0.2398, 0.4566], ["H", "2a", 0.4256, 0.7788, 0.3786], ["H", "2a", 0.4306, 0.5355, 0.254], ["H", "2a", 0.4689, 0.0143, 0.9456], ["H", "2a", 0.4679, 0.5682, 0.5898], ["H", "2a", 0.4801, 0.2606, 0.1753], ["O", "2a", 0.2028, 0.6202, 0.5182], ["O", "2a", 0.2386, 0.5154, 0.0704], ["O", "2a", 0.4488, 0.0523, 0.6473], ["O", "2a", 0.4685, 0.336, 0.8623], ["N", "2a", 0.0459, 0.5125, 0.1817], ["N", "2a", 0.1544, -0.0011, 0.7152], ["N", "2a", 0.2334, 0.0018, 0.1465], ["N", "2a", 0.2631, 0.0043, 0.011]], "relaxed_in": "r²SCAN+rVV10", "starting_structure": "a measured one from the Crystallography Open Database"}, "ground_state": {"method": "r²SCAN+rVV10", "program": "dft", "energy_above_hull_meV_per_atom": 224, "magnetic_order": "none"}, "notes_on_the_results": {"notes": ["By Löwdin's projections, N2's p orbital along the axis of Vzz holds 1.65 electrons, and the two across it 1.29 each on average; N3's p orbital along the axis of Vzz holds 1.58 electrons, and the two across it 1.08 each on average; N4's p orbital along the axis of Vzz holds 1.53 electrons, and the two across it 1.14 each on average. These counts move charge from anions to cations, so they compare only between sites with like neighbours, and to about 0.03 electron. In our tests such counts followed large changes of a gradient, but not always those of about 10%.", "Where the asymmetry is near 1, Vzz's sign and axis say little.", "The remaining notes are on the crystal's structure and ground state.", "Its volume ends 8% smaller than in the measured structure from which it began. The calculation leaves out thermal and zero-point expansion."]}, "run_times": {"this_property": ["r²SCAN+rVV10 single point with electric field gradients (62 atoms, 90 k-points): 35 s on 16 vCPUs (AMD EPYC).", "r²SCAN+rVV10 single point (62 atoms, 90 k-points): 44 s on 16 vCPUs (AMD EPYC).", "Together these used 21 vCPU-minutes."]}}